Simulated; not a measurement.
{"film": "amorphous SnO₂", "guest": "Mn", "method": "Plane-wave PAW DFT in our DFT code, at Γ, in fixed periodic cells with one added atom of the guest. Many starts were proposed by a learned potential, and r²SCAN found every structure here, with a cutoff of 330 eV, coarse grids and a held total spin. Energies are single points at those structures, with a free spin and the program's search for lower electronic states, in r²SCAN, r²SCAN+rVV10 and PBEsol at 570 eV, and in HSE06 and DD-PBE0 at 510 eV. (The cutoffs are smooth, and the program's warnings quote their upper ends, 10% higher.) Another method may prefer another site, spin or path than r²SCAN's. DD-PBE0 is PBE0 with 1/ε∞ of exact exchange, here 0.23. A full shell with a wide gap was tested for a magnetic state only in r²SCAN. There is no spin–orbit coupling, and no thermal or zero-point term. A cell's highest filled and lowest empty Kohn–Sham levels are given where they lie at the guest, shifted for its images, which can put them outside the gap.", "cells": "The film is modelled by 6 periodic cells, with no surface, which were chosen from 8 for a low energy and a wide gap. First the learned potential PET-MAD-S 1.6 quenched them from the melt at a median rate of about 60 K/ps, with springs to keep hot anions from pairing. r²SCAN, in an earlier build of our DFT code, then aged each by keeping whichever of over 100 local disturbances lowered it, and r²SCAN+rVV10 relaxed it to zero stress. This record uses 2 of them.", "check_against_measurements": "We found no measured energy of solution or charge level to check these against. Ten ions' bonds in silica, two silicate glasses and As₂Se₃ were a mean of 3.7% from those in X-ray absorption, and mostly too long, which missed our mark of 3%. The measured ions have compensating charges nearby, which these lack, and six are in a glass of another composition.", "known_errors": "Cells scatter by a median 0.14 eV, and in 10 trials another seed's first search moved the stablest energy by a mean of 0.15 eV (each about 6% of a typical one), and at worst by 0.65 eV. In cells four times as large, 9 energies at charge +1 moved by a mean of 0.02 eV (about 1%), 16 at +2 by 0.10 eV (2%), and 10 at higher charges by 0.25 eV (5%), and at worst by 0.53 eV. About a tenth of charged sites have a potential that is centred away from the guest, and can be further off. VASP's r²SCAN, at the same structures, differed from 21 energies of solution by a mean of 0.04 eV (1.5%). A search twice as hard found a site over 0.1 eV lower for 16 of 81 charges, and ended that much higher for 3. Real films have rarer and deeper sites, and other defects, than a few small cells do, and their density may differ.", "film_alone": {"atoms_in_a_cell": {"O": 70, "Sn": 35}, "density_g_per_cm3": 6.86, "r²SCAN_permittivity_at_Γ_as_a_median_of_three_cells": {"static": 14.66, "optical": 4.26}, "gap_at_Γ_eV": {"r²SCAN": 1.22, "r²SCAN+rVV10": 1.19, "PBEsol": 0.62, "HSE06": 2.26, "DD-PBE0": 2.8}}, "definitions": "An energy of solution is that of moving one atom from its own crystal (Mn started in its antiferromagnetic tetragonal (γ) form, which in r²SCAN and r²SCAN+rVV10 slides to bcc, relaxed in each semilocal method on a dense mesh), or from the vacuum, to the lowest site found in a cell. Any electrons go to or from the middle of that method's gap. A real contact sets another Fermi level, and each eV higher adds the charge × 1 eV, so a negative energy needn't mean that the metal dissolves. A charge is the whole cell's, and needn't be the guest's oxidation state. Its images are corrected by Kumagai and Oba's scheme. Charges from 0 to +4 were tried. A learned potential relaxed over 100 starts in a cell, in its voids and its bonds, and at each charge r²SCAN relaxed the lowest few and some others. In cell 1 r²SCAN also started from low sites found there for Ti. In cell 2 r²SCAN also started from low sites found there for Ti. The guest replaces no atom, so a slow reaction with the film could end lower. A charge has values only if r²SCAN leaves no loose electron, hole or spin in the film in at least half of the cells, though the film's own bonds may take up or give a pair of electrons. A level under 0 or over the gap lies in a band. Two of the film's atoms count as bonded up to 0.33 Å over their covalent radii's sum, unless both are Si, Ge, B or P and they share two or more N, O or C neighbours. A bond is listed as broken or made only if their distance also changes by over 0.5 Å, and a metal's contacts with metals, Si or Ge aren't listed.", "stablest_charge_at_mid-gap": {"r²SCAN": "+4", "r²SCAN+rVV10": "+4", "PBEsol": "+4", "HSE06": "+4", "DD-PBE0": "+4"}, "its_mean_energy_of_solution_eV": {"from_its_crystal": {"r²SCAN": -6.9, "r²SCAN+rVV10": -7.08, "PBEsol": -6.51}, "from_the_free_atom": {"r²SCAN": -10.12, "r²SCAN+rVV10": -10.53, "PBEsol": -11.07, "HSE06": -10.04, "DD-PBE0": -10.14}}, "references'_moments_μB": {"the_free_atom": 5.0, "an_atom_of_its_crystal": {"r²SCAN": 3.7, "r²SCAN+rVV10": 3.7, "PBEsol": 0.9}}, "methods_agree_on": {"the_sign_from_its_crystal": true, "the_sign_from_the_free_atom": true}, "by_charge": {"+4": {"mean_from_its_crystal_eV": {"r²SCAN": -6.9, "r²SCAN+rVV10": -7.08, "PBEsol": -6.51}, "mean_from_the_free_atom_eV": {"r²SCAN": -10.12, "r²SCAN+rVV10": -10.53, "PBEsol": -11.07, "HSE06": -10.04, "DD-PBE0": -10.14}, "r²SCAN_lowest_sites": {"cell 1": {"from_its_crystal_eV": -5.72, "charge_correction_in_that_eV": 1.46, "film's_bonds_changed": {"broken": {"Sn–O": 13}, "made": {"Sn–O": 15}}, "neighbours_Å": "O 1.81, O 1.90, O 1.93, O 1.95, O 1.95, O 1.97", "guest's_Bader_charge_e": 1.98, "cell's_moment_μB": 3.0, "guest's_Hirshfeld_moment_μB": 2.72, "highest_filled_level": {"over_the_film's_valence_edge_eV": -0.63, "share_on_the_guest": 0.26}, "atoms_within_3.6_Å_of_the_guest_xyz": "O -0.71 -1.60 0.47; O -1.04 0.13 -1.59; O -1.38 1.17 0.67; O 1.22 -0.56 -1.40; O 1.19 1.54 0.04; O 0.53 0.06 1.90; Sn 0.11 2.14 1.75; Sn 0.52 0.85 -2.72; O 1.82 -2.23 0.41; Sn -0.74 -1.39 2.56; Sn 0.36 -3.39 -0.35; Sn -2.25 -1.37 -2.25"}, "cell 2": {"from_its_crystal_eV": -8.08, "charge_correction_in_that_eV": 0.59, "film's_bonds_changed": {"broken": {"Sn–O": 34}, "made": {"Sn–O": 26}}, "neighbours_Å": "O 1.84, O 1.88, O 1.88, O 1.89, O 1.91, O 1.94", "guest's_Bader_charge_e": 2.06, "cell's_moment_μB": 3.0, "guest's_Hirshfeld_moment_μB": 2.69, "atoms_within_3.6_Å_of_the_guest_xyz": "O 1.21 -1.08 0.87; O 1.32 0.93 -0.96; O -1.50 1.06 -0.38; O 0.45 1.21 1.38; O -0.07 -1.31 -1.39; O -1.33 -1.22 0.72; Sn 2.33 0.27 1.91; Sn -1.26 -2.77 -0.60; Sn 1.82 2.89 -0.41; Sn -1.81 -1.09 2.72; Sn -1.65 2.74 -1.47; O 3.46 -0.72 -0.07; O -1.80 0.85 2.93; Sn 0.87 -1.46 -3.13; Sn -3.52 0.61 -0.03"}}}}, "charges_with_no_value": {"0": "In r²SCAN an electron lies in the film, away from the guest, in most or all of the cells.", "+1": "In r²SCAN an electron lies in the film, away from the guest, in most or all of the cells.", "+2": "In r²SCAN an electron lies in the film, away from the guest, in most or all of the cells.", "+3": "In r²SCAN an electron lies in the film, away from the guest, in most or all of the cells."}, "doubts": ["Some of these results are doubtful; see the notes after them."], "notes_on_the_results": {"doubts": ["The search found the cell lower at mid-gap at charge +2 and +3, which has no value.", "At charge +4, the cells' sites rank quite differently in PBEsol, HSE06 and DD-PBE0 than in r²SCAN, so the mean there is probably too high, and its levels unsure."]}, "run_times": ["the guest's starting places, by geometry alone, 2 runs: 6 to 9 s each on 4 vCPUs (AMD EPYC 9755).", "relaxations with a learned potential, and not DFT, 20 runs (106 atoms): 4 to 15 s each on one shared H100.", "relaxations at each charge, in r²SCAN at the searches' cutoff, in our DFT code, 2 runs (106 atoms): 151 to 176 s each on one H100.", "relaxations at each charge, in r²SCAN at the searches' cutoff, in our DFT code, 7 runs (106 atoms): 183 to 1,126 s each on 4 vCPUs (AMD EPYC, AMD EPYC 9755).", "single points in r²SCAN, then r²SCAN+rVV10, then PBEsol, with the search for lower states, in our DFT code, 6 runs (105 to 106 atoms): 126 to 272 s each on 8 vCPUs (AMD EPYC, AMD EPYC 9755).", "single points in HSE06, then DD-PBE0, with the search for lower states, in our DFT code, 2 runs (105 atoms): 25 to 34 s each on one H200.", "relaxations of the film with the guest taken out, in r²SCAN at the searches' cutoff, in our DFT code, 4 runs (105 atoms): 237 to 450 s each on 4 vCPUs (AMD EPYC 9755).", "single points in r²SCAN, with the search for lower states, in our DFT code, 4 runs (105 atoms): 78 to 119 s each on 8 vCPUs (AMD EPYC 9755).", "single points in HSE06, then DD-PBE0, with the search for lower states, in our DFT code, 4 runs (106 atoms): 28 to 44 s each on one H100.", "the free atom in r²SCAN, in our DFT code (1 atoms): 28 s on 8 vCPUs (AMD EPYC).", "the free atom in r²SCAN+rVV10, in our DFT code (1 atoms): 37 s on 8 vCPUs (AMD EPYC).", "the free atom in PBEsol, in our DFT code (1 atoms): 21 s on 8 vCPUs (AMD EPYC).", "the free atom in HSE06, in our DFT code (1 atoms): 31 s on 8 vCPUs (AMD EPYC).", "the free atom in DD-PBE0, in our DFT code (1 atoms): 36 s on 8 vCPUs (AMD EPYC).", "the guest's own crystal, relaxed in r²SCAN, in our DFT code (2 atoms): 22 s on 8 vCPUs (AMD EPYC).", "the guest's own crystal, relaxed in r²SCAN+rVV10, in our DFT code (2 atoms): 30 s on 8 vCPUs (AMD EPYC).", "the guest's own crystal, relaxed in PBEsol, in our DFT code (2 atoms): 14 s on 8 vCPUs (AMD EPYC)."]}